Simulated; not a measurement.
{"formula": "CsSbS2", "space_group": "P2_1/c", "property": "relaxed structure and ground state", "method": {"name": "r²SCAN", "program": "VASP 6.6.1", "in_general": "The crystal is relaxed with density functional theory in VASP, a plane-wave PAW code, using r²SCAN, a meta-GGA functional, with spin. DFT starts from a learned potential's guess (PET-MAD or PET-OMat) where that lies near the starting structure, and from the starting structure too where the guess goes far. A few collinear magnetic orders are tried wherever a moment survives, and the relaxation keeps the starting symmetry unless such an order lowers it. All this is at 0 K, for perfectly ordered crystals, without zero-point energy, spin–orbit coupling, a Hubbard U or long-range dispersion forces. VASP gives the energies, forces and stresses, and our own optimiser moves the atoms and the cell, with the stress corrected for the finite cutoff."}, "values": {"volume_Å3_per_atom": 33.73, "density_g_per_cm3": 3.92, "formation_energy_eV_per_atom": -0.878, "cohesive_energy_eV_per_atom": 3.15, "band_gap_eV": 2.16, "least_direct_gap_eV": 2.3, "magnetic_order": "none"}, "structure": {"cell": {"a": 7.813, "b": 9.889, "c": 7.128, "beta": 101.54}, "sites": [["Cs", "4e", 0.1529, 0.0721, 0.2867], ["Sb", "4e", 0.3991, 0.6637, 0.351], ["S", "4e", 0.1911, 0.7464, 0.5447], ["S", "4e", 0.3099, 0.0658, 0.8051]], "relaxed_in": "r²SCAN", "starting_structure": "a measured one from the Crystallography Open Database", "before_relaxation": {"space_group": "P2_1/c", "cell": {"a": 7.715, "b": 9.784, "c": 7.059, "beta": 101.44}, "sites": [["Cs", "4e", 0.1556, 0.0738, 0.2877], ["Sb", "4e", 0.3987, 0.6651, 0.3505], ["S", "4e", 0.1885, 0.7451, 0.5447], ["S", "4e", 0.3118, 0.0662, 0.8022]]}}, "measured": ["Measured at an unlisted temperature: a = 7.715 Å, b = 9.784 Å, c = 7.059 Å and β = 101.44° (Doklady Akademii Nauk SSSR 251, 603, 1980; COD 1530125). The relaxed volume is 3.3% larger. In the measured cell, the relaxed fractional coordinates put every atom within 0.03 Å of its measured place."], "notes_on_the_results": {"notes": ["Relaxed CsSbS₂: space group P2_1/c, 16 atoms in the primitive cell, 33.73 Å³ per atom, 3.92 g/cm³", "Neighbours: Cs has 8 S at 3.63 to 3.87 Å [1 more S at 4.58 Å]. Sb has 4 S (3 at 2.38 to 2.60 and 1 at 3.14 Å) [SbS₃ trigonal pyramid]. S1 has 2 Sb at 2.47 and 2.60 Å (102° apart) and 4 Cs (2 at 3.63, 1 at 3.64 and 1 at 3.69 Å). S2 has 2 Sb at 2.38 and 3.14 Å (92° apart) and 4 Cs at 3.65 to 3.87 Å. The shortest Cs–Sb distance is 3.93 Å and Sb–Sb 3.95 Å.", "Formation energy: −0.878 eV per atom, from bcc Cs (space group Im-3m), rhombohedral Sb (space group R-3m) and orthorhombic S₈ (space group Fddd).", "Magnetism: no moments survive from a start with parallel spins.", "Band gap (r²SCAN): 2.16 eV, indirect, from a point near k = (0.44, 0.38, 0.13) to a point near k = (0.33, 0, 0). At their nearest, the two edges' k-points lie 0.29 Å⁻¹ apart. The least direct gap is 2.30 eV, at a point near k = (0.5, 0.28, 0). Here k is in the reciprocal axes of the conventional cell."]}, "run_times": {"this_calculation": ["VASP, r²SCAN single point (16 atoms, 12 k-points, spin-polarised, light settings): 6.9 min on 4 vCPUs (AMD EPYC).", "VASP, r²SCAN single point (16 atoms, 40 k-points): 2.4 min on 16 vCPUs (Intel Xeon).", "The learned potential PET-OMat, finite-difference Hessian to precondition DFT's relaxation (16 atoms): 10 s on 4 vCPUs (AMD EPYC).", "VASP, r²SCAN relaxation (16 atoms, 12 k-points, 3 steps): 3.6 min on 16 vCPUs (AMD EPYC).", "VASP, r²SCAN single point with band energies (16 atoms, 20 k-points, bands at 154 k-points): 23 min on 16 vCPUs (AMD EPYC).", "Together these used 8.1 vCPU-hours."]}}